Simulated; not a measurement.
{"formula": "PtSi", "space_group": "R-3m", "property": "optical response and colour of a metal", "method": {"name": "r²SCAN", "program": "dft", "known_error": "In our tests on 21 metals, its reflectance near 633 nm missed the measured one by 4 percentage points in the median, but by 19 to 28 in copper, TiN and AuAl₂, and in an earlier test by 38 in VN."}, "notes": ["The spectrum is that of independent particles, without local fields or spin–orbit coupling. The free electrons' damping isn't calculated, but taken as 0.1 eV. The transitions between bands are smeared by 0.1 eV, and their lifetimes, which would smooth peaks and dips, are left out.", "A reflectance is a flat surface's at normal incidence, and the colour is that of its mirror reflection in daylight. They and ε are means over polarisations. The film is free-standing and has that mean ε, and the sunlight is AM1.5G. The sphere is far smaller than the wavelength, and a value for a range is a mean over photon energy.", "The lowest plasmon is taken as the first energy at which ε₁ rises through zero with an ε₂ under 2, or under 5 if that zero is sharp. The strongest peak of energy loss can lie far higher. Over 8 eV ε₁ often grazes zero, so the plasmon can be many eV wide, and another zero could have counted. Its energy hasn't been tested against measurement."], "values": {"unscreened_plasma_energy_of_free_electrons_eV": 7.74, "least_unscreened_plasma_energy_over_polarisations_eV": 7.1, "polarisation_of_plasmon_and_onset": "across c", "lowest_plasmon_eV": 18.84, "interband_onset_eV": null, "reflectance_percent": {"450 nm": 50, "550 nm": 60, "633 nm": 60, "650 nm": 62}, "permittivity_at_633_nm": {"ε1": -7.4, "ε2": 14}, "interband_ε2": {"0.5 eV": 18, "0.75 eV": 23, "1 eV": 20, "1.25 eV": 18, "1.5 eV": 17, "2 eV": 14, "3 eV": 7.2, "5 eV": 7.9}, "plasmonic_quality_−ε1/ε2_at_633_nm": 0.53, "colour_CIELAB": {"L*": 81, "a*": -1, "b*": 9, "C*": 9}, "sunlight_absorbed_by_an_opaque_piece_percent": 31, "daylight_through_a_10_nm_film_percent": 31, "width_of_hyperbolic_range_eV": 0.0, "absorption_of_a_small_sphere_in_water_um2_per_um3": {"400 to 700 nm": 23, "700 to 1350 nm": 4.0}, "mean_interband_ε2_from_800_to_2500_nm": 20}, "measured": ["Measured on PtSi (Pnma): plasma energy 3.69 eV (film, IR ellipsometry)."], "structure": {"cell": {"a": 3.879, "c": 14.887}, "sites": [["Pt", "6c", 0, 0, 0.2255], ["Si", "6c", 0, 0, 0.3875]], "relaxed_in": "r²SCAN", "starting_structure": "a calculated one from the Alexandria database"}, "ground_state": {"method": "r²SCAN", "program": "dft", "energy_above_hull_meV_per_atom": 61, "magnetic_order": "none"}, "notes_on_the_results": {"notes": ["The free electrons' plasma energy is 7.74 eV (8.0 across c and 7.1 along c). The plasmon is given for light polarised across c, where the crystal conducts best. That polarisation's ε₁ first rises through zero at 5.83 eV, but with an ε₂ of 4.7 that is too damped to count as a plasmon. With such a loss a zero counts only if its width is under a fifth of its energy, and this one's width is 3.18 eV. The lowest zero that is sharp, or has little loss, is the plasmon at 18.84 eV.", "Up to 8 eV, the mean ε₂ of the transitions between bands has local peaks of 22 at 0.8 eV and 10 at 4.0 eV. For light polarised across c, the ε₂ of the transitions between bands is already over 1 at 0.3 eV, the lowest energy that is looked at, so no onset is given. A clear window, in which it stays under 1 just above the plasmon, is looked for only where the plasmon lies under 5 eV.", "At 633 nm, depending on the polarisation, it reflects 63% across c and 56% along c, a contrast of 7 points.", "The absorption of a small sphere of it in water has no strong, clear peak between 0.5 and 5 eV, but rises to 64 μm² per μm³ by 5 eV. The sphere's plasmon needs ε₁ near −3.5 and a small ε₂.", "From 2.68 eV to 5.18 eV, ε₁ is negative for one polarisation and positive for another, and that is the widest of several such stretches. But to count as hyperbolic it has to be larger in size than ε₂ in both, and no such range is 0.05 eV wide. Within that stretch it comes nearest at 2.96 eV, where ε is −4.5 + 8.1i across c and 3.4 + 6.2i along c.", "The remaining notes are on the crystal's structure and ground state.", "The crystal's relaxation began in space group C2/m with 4 atoms in the primitive cell, and ended within 0.03 Å of the higher symmetry of space group R-3m.", "The crystal lies 61 meV per atom above another structure of this formula, a measured one (COD 2106969) in space group Pnma."]}, "run_times": {"this_property": ["r²SCAN single point with independent-particle optics (4 atoms, 968 k-points, 31 empty bands): 11 min on 4 vCPUs (AMD EPYC)."]}}